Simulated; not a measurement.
{"formula": "Na2CoFeF8", "space_group": "Cmmm", "property": "magnetic ground state among collinear orders", "method": {"name": "r²SCAN+U (U = 2.3 eV on Co and 2.5 eV on Fe)", "program": "dft", "known_error": "On oxides and halides with a U in our tests, it told rightly whether a magnet has a net moment or is an antiferromagnet in 158 of 184, missed measured ordered moments by 0.3 μB on average, and gave an order to 10 of 11 that really have none. Its competing phases and elements may have used any of our builds. Put on one zero, their energies agreed within 0.13 meV per atom in nine of ten, but about one magnetic run in fifty ended in another state."}, "notes": ["The moments are spins alone, and a site's is that within a sphere whose radius is about 0.4 of its atom's shortest bond.", "A label such as F1 counts that element's sites, in the structure's order.", "In our tests on five chlorides and bromides, the gap in r²SCAN with a U was up to 1.5 eV too narrow. We have tested no fluoride, whose gap may be several eV too narrow."], "caution": "Some of these results are doubtful; see the notes after them.", "structure": {"cell": {"a": 6.854, "b": 7.104, "c": 6.257}, "sites": [["Na", "4k", 0, 0, 0.2504], ["Co", "2b", 0.5, 0, 0], ["Fe", "2c", 0.5, 0, 0.5], ["F", "4g", 0.2354, 0, 0], ["F", "4h", 0.227, 0, 0.5], ["F", "8n", 0, 0.3234, 0.25]], "relaxed_in": "r²SCAN+U (U = 2.3 eV on Co and 2.5 eV on Fe)", "starting_structure": "a calculated one from the Alexandria database"}, "values": {"magnetic_order": "ferrimagnetic", "kind_of_order_is_decided_in_this_method": false, "net_moment_μB_per_formula_unit": 1.0, "magnetisation_T": 0.076, "site_moments_μB": {"Co": -3.08, "Fe": 4.03, "F1": -0.17, "F2": 0.11}, "list_of_orders": [{"order": "the ground state's order (spins opposed in all of the Co–Fe pairs at 3.12 Å and none of the Co–Co pairs at 4.94 Å)", "energy_meV_per_magnetic_atom": -4.2}, {"order": "spins opposed in all of the Co–Fe pairs at 3.12 Å and half of the Co–Co pairs at 4.94 Å", "energy_meV_per_magnetic_atom": -4.1}, {"order": "spins opposed in all of the Co–Fe pairs at 3.12 Å and all of the Co–Co pairs at 4.94 Å", "energy_meV_per_magnetic_atom": -3.4}, {"order": "parallel spins", "energy_meV_per_magnetic_atom": 0}]}, "ground_state": {"method": "r²SCAN+U", "program": "dft", "energy_above_hull_meV_per_atom": 24}, "notes_on_the_results": {"notes": ["By their coarse meshes of k-points, the list's energies can be several meV off.", "The magnetic order is undecided, since the lowest states are too close to rank with confidence. One of them has opposed spins and no net moment, and the values are for another. Spins are opposed in all of the Co–Fe pairs at 3.13 Å.", "This is the lowest state found from ten collinear starts. The list's distances and energies, per Co or Fe atom, are from rougher runs with fewer k-points, on the structure relaxed from parallel spins. With the two compared states relaxed and with the full k-points, this state lies 4.7 meV per Co or Fe atom below parallel spins. The gap depends on the order: in r²SCAN+U and on the same k-points, another state, with opposed spins and no net moment, has a gap that is 0.09 eV wider. The list leaves out further states, from −2.7 up.", "The electrons with a U may settle in several states, and this is the lowest that a search found in this cell."]}}